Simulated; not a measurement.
{"formula": "NiTi2(PO4)3", "space_group": "R-3c", "property": "phonon spectrum", "method": {"name": "harmonic phonons by finite displacements in r²SCAN+U", "program": "Our DFT code for the forces and phonopy 4.13 for the interpolation, with our own scripts for the force constants and sums", "known_error": "In our tests of r²SCAN, 11 of 136 crystals with a measured structure had an imaginary mode, and in 7 crystals whose lowest mode was at 20i to 73i cm⁻¹, VASP's lay within 9 cm⁻¹ of it."}, "notes": ["The force constants are from frozen waves at 4 distinct wavevectors, on a superlattice that is at least 16 Å across.", "The zone's boundary is listed only where a wave doubles the cell.", "The dispersion's lines are in the reciprocal axes of the conventional cell, and run from Γ up to the wave that doubles the primitive cell. A point with * is interpolated, which is least sure for the lowest branches, and can make a real mode imaginary. Without the LO–TO splitting, its longitudinal modes may be too low at ζ = 0, and any interpolated point is less sure. Only the lowest and the highest modes are listed, and … stands for the rest.", "A negative frequency is an imaginary one.", "Wavevectors q are in the reciprocal axes of the conventional cell.", "The remaining notes are on the crystal's structure and ground state.", "In our tests on oxides, the gap in r²SCAN with a U missed measured ones by 0.5 eV on average, and was about as often too wide as too narrow.", "r²SCAN+U can choose the wrong magnetic order, or give one to a crystal that really has none."], "caution": "Some of these results are doubtful; see the notes after them.", "structure": {"cell": {"a": 8.594, "c": 20.403}, "sites": [["Ni", "6b", 0, 0, 0], ["Ti", "12c", 0, 0, 0.1436], ["P", "18e", 0.2965, 0, 0.25], ["O", "36f", 0.0092, 0.1993, 0.311], ["O", "36f", 0.0158, 0.1819, 0.9254]], "relaxed_in": "r²SCAN+U (U = 2.4 eV on Ni and 1.4 eV on Ti)", "starting_structure": "a calculated one from the Materials Project"}, "values": {"has_imaginary_modes": true, "most_imaginary_frequency_cm-1": -253, "most_imaginary_at": "Γ", "highest_frequency_cm-1": 1080, "optical_frequencies_at_gamma_cm-1": [-253, 64, 115, 115, 119, 119, 126, 127, 146, 146, 151, 151, 155, 158, 158, 180, 180, 180, 196, 210, 210, 215, 220, 231, 231, 241, 241, 248, 256, 256, 264, 264, 269, 272, 272, 273, 280, 281, 281, 298, 313, 351, 351, 354, 354, 358, 361, 361, 361, 368, 368, 390, 390, 391, 447, 458, 458, 458, 458, 468, 468, 479, 481, 528, 534, 534, 537, 537, 544, 553, 558, 558, 570, 570, 578, 617, 668, 668, 678, 678, 696, 772, 800, 962, 962, 964, 964, 974, 974, 980, 980, 989, 1001, 1032, 1037, 1037, 1037, 1037, 1046, 1060, 1060, 1062, 1062, 1069, 1080], "frequencies_at_zone_boundary_cm-1": {"q = (0, 1/2, 1)": [-147, 31, 79, 95, 97, 110, 112, 120, 122, 128, 131, 136, 140, 143, 144, 147, 151, 167, 180, 182, 185, 187, 195, 197, 210, 211, 222, 230, 235, 241, 241, 252, 257, 258, 258, 262, 265, 266, 268, 274, 275, 282, 323, 324, 329, 335, 340, 354, 355, 360, 363, 371, 372, 376, 386, 409, 410, 417, 419, 456, 456, 466, 466, 474, 476, 486, 527, 534, 538, 544, 552, 552, 557, 560, 565, 571, 572, 588, 649, 666, 670, 674, 675, 688, 799, 815, 964, 968, 969, 970, 970, 974, 974, 978, 1007, 1015, 1017, 1020, 1038, 1041, 1041, 1043, 1051, 1055, 1059, 1065, 1069, 1071], "q = (1/2, 0, 1/2)": [-117, -117, 84, 84, 100, 100, 114, 114, 127, 127, 137, 137, 139, 139, 157, 157, 169, 169, 177, 177, 190, 190, 199, 199, 208, 208, 220, 220, 233, 233, 245, 245, 253, 253, 264, 264, 269, 269, 276, 276, 285, 285, 317, 317, 336, 336, 341, 341, 352, 352, 373, 373, 376, 376, 390, 390, 416, 416, 452, 452, 458, 458, 468, 468, 479, 479, 526, 526, 546, 546, 549, 549, 556, 556, 566, 566, 576, 576, 650, 650, 672, 672, 687, 687, 797, 797, 964, 964, 968, 968, 972, 972, 976, 976, 1004, 1004, 1025, 1025, 1037, 1037, 1047, 1047, 1050, 1050, 1061, 1061, 1077, 1077], "q = (0, 0, 3/2)": [-46, -46, 95, 95, 95, 95, 124, 124, 124, 124, 140, 140, 150, 150, 150, 150, 161, 161, 192, 192, 196, 196, 197, 197, 197, 197, 221, 221, 244, 244, 244, 244, 255, 255, 255, 255, 266, 266, 275, 275, 275, 275, 310, 310, 343, 343, 354, 354, 354, 354, 363, 363, 363, 363, 402, 402, 416, 416, 416, 416, 460, 460, 460, 460, 484, 484, 544, 544, 544, 544, 544, 544, 565, 565, 572, 572, 572, 572, 670, 670, 670, 670, 679, 679, 824, 824, 964, 964, 964, 964, 977, 977, 977, 977, 1017, 1017, 1030, 1030, 1037, 1037, 1037, 1037, 1054, 1054, 1060, 1060, 1060, 1060]}, "dispersion_cm-1": {"(ζ, 0, 0)": {"ζ = 0": [-253, 0, 0, 0, 64, 115, 115, 119, 119, 126, 127, 146, 146, 151, 151, 155, 158, 158, 180, 180, 180, 196, 210, 210, "…", 1046, 1060, 1060, 1062, 1062, 1069, 1080], "ζ = 3/4*": [-126, 9, 81, 84, 103, 109, 116, 123, 126, 128, 135, 139, 142, 147, 148, "…", 1053, 1059, 1061, 1067, 1074], "ζ = 3/2": [-147, 31, 79, 95, 97, 110, 112, 120, 122, 128, 131, 136, 140, 143, 144, "…", 1055, 1059, 1065, 1069, 1071]}, "(ζ, ζ, 0)": {"ζ = 0": [-253, 0, 0, 0, 64, 115, 115, 119, 119, 126, 127, 146, 146, 151, 151, 155, 158, 158, 180, 180, 180, 196, 210, 210, "…", 1046, 1060, 1060, 1062, 1062, 1069, 1080], "ζ = 1/3*": [-104, -91, 66, 85, 88, 92, 114, 119, 120, 129, 131, 139, 142, 147, 152, "…", 1056, 1060, 1062, 1072, 1075], "ζ = 1/2": [-147, 31, 79, 95, 97, 110, 112, 120, 122, 128, 131, 136, 140, 143, 144, "…", 1055, 1059, 1065, 1069, 1071]}, "(0, 0, ζ)": {"ζ = 0": [-253, 0, 0, 0, 64, 115, 115, 119, 119, 126, 127, 146, 146, 151, 151, 155, 158, 158, 180, 180, 180, 196, 210, 210, "…", 1046, 1060, 1060, 1062, 1062, 1069, 1080], "ζ = 3/4*": [-182, 48, 48, 60, 95, 114, 114, 122, 122, 131, 132, 132, 139, 147, 147, 149, 163, 163, 169, 178, 178, 196, "…", 1045, 1056, 1059, 1059, 1063, 1063, 1073], "ζ = 3/2": [-46, -46, 95, 95, 95, 95, 124, 124, 124, 124, 140, 140, 150, 150, 150, 150, 161, 161, 192, 192, 196, 196, 197, 197, 197, 197, 221, 221, 244, 244, 244, 244, 255, 255, 255, 255, 266, 266, 275, 275, 275, 275, 310, 310, "…", 1017, 1017, 1030, 1030, 1037, 1037, 1037, 1037, 1054, 1054, 1060, 1060, 1060, 1060]}}, "density_of_states": {"bin_width_cm-1": 100, "percent_of_modes": [3, 17, 18, 13, 9, 11, 6, 1, 1, 8, 13], "percent_imaginary": 1.4}, "mean_frequency_cm-1": null, "zero_point_energy_meV_per_atom": null, "vibrational_entropy_J_per_K_mol_atoms": null, "isochoric_heat_capacity_J_per_K_mol_atoms": null}, "ground_state": {"method": "r²SCAN+U", "program": "our DFT code", "energy_above_hull_meV_per_atom": 28, "magnetic_order": "ferromagnetic", "kind_of_order_is_decided_in_this_method": false}, "notes_on_the_results": {"notes": ["With so small a gap the electrons are smeared by 0.15 eV, as a metal's are, which can put some of them across it.", "The band gap in r²SCAN+U is too small for Born charges, so the LO–TO splitting is left out near Γ, and the top of each band of modes may be too low. So may the highest frequency, and any gap between the bands may be too wide or not be real.", "There are imaginary modes at 4 of the 4 wavevectors that were calculated. The lowest calculated mode is 253i cm⁻¹ at Γ. It has 91% of its kinetic energy on O. O moves furthest. So the crystal, as calculated, would distort at 0 K.", "The sums over the modes don't count as values, since they need every mode to be real. With every imaginary mode, which is 1.4% of all, taken as a real one of the same size, the sums over the zone give a mean frequency of 482 cm⁻¹, a zero-point energy of 89.6 meV per atom, and at 298 K an entropy of 15.9 and a heat capacity of 16.4 J/(K·mol of atoms). The lowest gap in the spectrum runs from 287 to 298 cm⁻¹.", "The forces are those of its calculated ferromagnetic order at 0 K.", "The remaining notes are on the crystal's structure and ground state.", "The lowest calculated mixture of competing phases rests on the fitted energy of Ni, with which that metal's compounds are usually off by 0.1 eV for each of its atoms, and seldom by over 0.3. Alloys and other metal-rich compounds of Ni are left out in r²SCAN+U, and one of them might lower the mixture.", "The magnetic order is undecided, since the lowest states are too close to rank with confidence."]}, "run_times": {"this_property": ["Our DFT code, r²SCAN+U single point, 88 runs (spin-polarised): from 43 s (36 atoms, 128 k-points) to 11 min (72 atoms, 64 k-points) on 16 vCPUs, summing to 9.0 h.", "phonopy, phonon spectrum and thermal properties from given force constants (36 atoms): 2 s on 4 vCPUs (AMD EPYC).", "phonopy, phonon density of states from given force constants (36 atoms): 1 s on 4 vCPUs (AMD EPYC).", "phonopy, phonon dispersion from given force constants (36 atoms): 1 s on 4 vCPUs (AMD EPYC).", "Together these used 144 vCPU-hours."]}}